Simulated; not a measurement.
{"formula": "ZnB2C8N8", "space_group": "P-3m1", "property": "band gap", "method": {"name": "HSE06, without phonons or spin–orbit coupling, but for the values that name the coupling", "program": "dft"}, "structure": {"cell": {"a": 7.463, "c": 5.876}, "sites": [["Zn", "1a", 0, 0, 0], ["B", "2d", "1/3", "2/3", 0.3631], ["C", "2d", "1/3", "2/3", 0.6319], ["C", "6i", 0.2181, 0.7819, 0.2711], ["N", "2d", "1/3", "2/3", 0.828], ["N", "6i", 0.1347, 0.8653, 0.2042]], "relaxed_in": "r²SCAN+rVV10", "starting_structure": "a calculated one from the Materials Project"}, "values": {"band_gap_eV": 7.33, "gap_type": "indirect", "valence_top_at": "M", "conduction_bottom_at": "Γ", "least_direct_gap_eV": 7.49, "least_direct_gap_at": "Γ", "band_gap_with_spin_orbit_eV": 7.33}, "ground_state": {"method": "r²SCAN+rVV10", "program": "dft", "energy_above_hull_meV_per_atom": 556, "band_gap_eV": 5.86, "magnetic_order": "none"}, "notes_on_the_results": {"notes": ["Spin–orbit coupling doesn't change the gap in r²SCAN on this structure, and so is taken not to change HSE06's."], "on_the_method": {"known_error": "In our tests on 19 crystals other than halides to which it gave over 6 eV, HSE06 missed the measured gap, mostly an edge of absorption, by 0.65 eV on average, and was usually too narrow."}}, "run_times": {"this_property": ["HSE06 single point with band energies (19 atoms, 36 k-points, bands at 2 k-points): 11 s on 16 vCPUs (AMD EPYC).", "r²SCAN single point, 2 runs (19 atoms): 7 s (36 k-points) and 9 s (175 k-points) on 4 vCPUs (AMD EPYC).", "r²SCAN single point with band energies (19 atoms, 36 k-points, bands at 55 k-points): 6 s on 16 vCPUs (AMD EPYC).", "r²SCAN single point with band energies (19 atoms, 36 k-points, bands at 21 k-points): 7 s on 4 vCPUs (AMD EPYC).", "r²SCAN+SOC single point with band energies (19 atoms, 36 k-points, with a search for the band edges over many further k-points): 7 s on 16 vCPUs (AMD EPYC).", "Together these used 7.9 vCPU-minutes.", "Of these, the runs added for a study of the band edges with spin–orbit coupling (methods run: r²SCAN, r²SCAN+SOC) used 5.0 vCPU-minutes.", "A calculation may also rest on runs that weren't added for it."]}}